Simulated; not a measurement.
{"formula": "C14H13N3O4S2", "space_group": "P-1", "property": "band gap", "method": {"name": "HSE06, without phonons or spin–orbit coupling, but for the values that name the coupling", "program": "dft", "known_error": ""}, "notes": ["Coordinates of k are in the reciprocal axes of the conventional cell."], "structure": {"cell": {"a": 6.738, "b": 7.971, "c": 13.423, "alpha": 86.7, "beta": 89.4, "gamma": 76.07}, "sites": [["C", "2i", 0.0482, 0.414, 0.2594], ["C", "2i", 0.0366, 0.423, 0.7953], ["C", "2i", 0.1423, 0.2706, 0.2089], ["C", "2i", 0.176, 0.6226, 0.6003], ["C", "2i", 0.1949, 0.1179, 0.7834], ["C", "2i", 0.2256, 0.1022, 0.26], ["C", "2i", 0.2559, 0.0868, 0.3638], ["C", "2i", 0.272, 0.9512, 0.2077], ["C", "2i", 0.3087, 0.853, 0.8876], ["C", "2i", 0.3193, 0.9278, 0.4156], ["C", "2i", 0.3267, 0.8388, 0.787], ["C", "2i", 0.3403, 0.7915, 0.2588], ["C", "2i", 0.3613, 0.7789, 0.3623], ["C", "2i", 0.365, 0.7134, 0.9677], ["H", "2i", 0.0868, 0.3952, 0.0858], ["H", "2i", 0.1124, 0.2935, 0.6659], ["H", "2i", 0.1916, 0.752, 0.6153], ["H", "2i", 0.1926, 0.6018, 0.5212], ["H", "2i", 0.2515, 0.9613, 0.1276], ["H", "2i", 0.2351, 0.7059, 0.0159], ["H", "2i", 0.2939, 0.5266, 0.6409], ["H", "2i", 0.3363, 0.9217, 0.496], ["H", "2i", 0.3754, 0.6747, 0.2176], ["H", "2i", 0.3915, 0.7187, 0.7523], ["H", "2i", 0.4112, 0.6534, 0.4014], ["H", "2i", 0.4154, 0.5895, 0.9333], ["H", "2i", 0.4906, 0.7308, 0.0139], ["O", "2i", 0.0356, 0.4103, 0.889], ["O", "2i", 0.1611, 0.2759, 0.1106], ["O", "2i", 0.1646, 0.2516, 0.5267], ["O", "2i", 0.3952, 0.3525, 0.4046], ["N", "2i", 0.0237, 0.4048, 0.3654], ["N", "2i", 0.1181, 0.283, 0.742], ["N", "2i", 0.2617, 0.9871, 0.7279], ["S", "2i", 0.2062, 0.0673, 0.9114], ["S", "2i", 0.2225, 0.2795, 0.4249]], "relaxed_in": "r²SCAN+rVV10", "starting_structure": "a measured one from the Crystallography Open Database"}, "values": {"band_gap_eV": 2.82, "gap_type": "indirect", "valence_top_at": "zone-boundary point k = (0, 0.5, 0)", "conduction_bottom_at": "zone-boundary point k = (0.5, 0, 0)", "least_direct_gap_eV": 2.94, "least_direct_gap_at": "zone-boundary point k = (0, 0.5, 0.5)", "band_gap_with_spin_orbit_eV": 2.82}, "ground_state": {"method": "r²SCAN+rVV10", "program": "dft", "energy_above_hull_meV_per_atom": 244, "band_gap_eV": 2.14, "magnetic_order": "none"}, "notes_on_the_results": {"notes": ["Spin–orbit coupling doesn't change the gap in r²SCAN on this structure, and so is taken not to change HSE06's.", "The remaining notes are on the crystal's structure and ground state.", "Its volume ends 6% smaller than in the measured structure from which it began. The calculation leaves out thermal and zero-point expansion."]}, "run_times": {"this_property": ["HSE06 single point with band energies (72 atoms, 18 k-points, bands at 6 k-points): 65 s on 32 vCPUs (Intel Xeon).", "r²SCAN single point, 2 runs (72 atoms): 8 s (18 k-points) and 32 s (64 k-points) on 16 vCPUs.", "r²SCAN single point with band energies, 2 runs (72 atoms, 18 k-points): 15 s (bands at 36 k-points) and 20 s (bands at 60 k-points) on 16 vCPUs (AMD EPYC).", "r²SCAN+SOC single point with band energies (72 atoms, 18 k-points, with a search for the band edges over many further k-points): 97 s on 16 vCPUs (Intel Xeon).", "Together these used 81 vCPU-minutes.", "Of these, the runs added for a study of the band edges with spin–orbit coupling (methods run: r²SCAN, r²SCAN+SOC) used 46 vCPU-minutes.", "A calculation may also rest on runs that weren't added for it."]}}